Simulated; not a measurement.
{"formula": "Sr3HfGe2O9", "space_group": "P-3m1", "property": "electric field gradients and quadrupole couplings", "method": {"name": "r²SCAN", "program": "dft", "known_error": "In our tests on 74 crystals, 83 quadrupole couplings of various elements lay typically 10% from the measured ones, and within 25% four times in five, though small ones can be far off."}, "notes": ["The gradients are for atoms at rest. Vzz is the tensor's principal value of largest size. A coupling is the size of eQVzz/h, for the isotope's tabulated quadrupole moment Q (Stone, IAEA, INDC(NDS)-0833, 2021). A site's number counts its element's sites in the structure's order.", "Spin–orbit coupling is left out, which can move the gradients at and beside Hf. In our tests it moved some heavy elements' by next to nothing, and Bi's in Bi₂Se₃ by over half.", "The remaining notes are on the crystal's structure and ground state.", "The gap in r²SCAN is typically 20 to 30% too narrow, by our tests."], "values": {"sites": {"Sr1": {"Vzz_1e21_V_per_m2": 0.85, "asymmetry": 0.0, "isotope": "87Sr", "quadrupole_coupling_size_MHz": 6.29, "highest_NQR_line_MHz": 1.05}, "Sr2": {"Vzz_1e21_V_per_m2": -0.035, "asymmetry": 0.0, "isotope": "87Sr", "quadrupole_coupling_size_MHz": 0.257, "highest_NQR_line_MHz": 0.043}, "Hf": {"Vzz_1e21_V_per_m2": -3.73, "asymmetry": 0.0, "isotope": "177Hf", "quadrupole_coupling_size_MHz": 304, "highest_NQR_line_MHz": 65.1}, "Ge": {"Vzz_1e21_V_per_m2": 0.51, "asymmetry": 0.0, "isotope": "73Ge", "quadrupole_coupling_size_MHz": 2.42, "highest_NQR_line_MHz": 0.403}, "O1": {"Vzz_1e21_V_per_m2": 12.4, "asymmetry": 0.02, "Vzz_axis": "towards a neighbouring Ge", "isotope": "17O", "quadrupole_coupling_size_MHz": 7.66, "highest_NQR_line_MHz": 2.3}, "O2": {"Vzz_1e21_V_per_m2": 6.26, "asymmetry": 0.03, "Vzz_axis": "along its bonds to Ge and Hf", "isotope": "17O", "quadrupole_coupling_size_MHz": 3.88, "highest_NQR_line_MHz": 1.16}}}, "structure": {"cell": {"a": 5.513, "c": 6.781}, "sites": [["Sr", "1a", 0, 0, 0], ["Sr", "2d", "1/3", "2/3", 0.3199], ["Hf", "1b", 0, 0, 0.5], ["Ge", "2d", "1/3", "2/3", 0.8369], ["O", "3e", 0.5, 0, 0], ["O", "6i", 0.1733, 0.8267, 0.6775]], "relaxed_in": "r²SCAN", "starting_structure": "a calculated one from the Alexandria database"}, "ground_state": {"method": "r²SCAN", "program": "dft", "energy_above_hull_meV_per_atom": 36, "magnetic_order": "none"}, "notes_on_the_results": {"notes": ["By Löwdin's projections, O1's p orbital along the axis of Vzz holds 1.49 electrons, and the two across it 1.78 each on average; O2's p orbital along the axis of Vzz holds 1.56 electrons, and the two across it 1.73 each on average. These counts move charge from anions to cations, so they compare only between sites with like neighbours, and to about 0.03 electron. In our tests such counts followed large changes of a gradient, but not always those of about 10%."]}, "run_times": {"this_property": ["r²SCAN single point with electric field gradients (15 atoms, 288 k-points): 13 s on 4 vCPUs (AMD EPYC).", "r²SCAN single point (15 atoms, 288 k-points): 19 s on 4 vCPUs (AMD EPYC).", "Together these used 2.1 vCPU-minutes."]}}